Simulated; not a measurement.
{"formula": "C2H7IN6", "space_group": "Pna2_1", "property": "effective masses", "method": {"name": "r²SCAN+rVV10 without spin–orbit coupling or phonons, as the bare bands' conductivity masses, averaged over each edge's carriers at 300 K", "program": "The DFT code and BoltzTraP2 26.3.1"}, "notes": ["A carrier's mass is the harmonic mean over directions.", "The distance to the next band is the least at one k-point, among the states within 0.1 eV of the edge.", "A density-of-states mass gives the effective density of states at 300 K, and can lie under the conductivity mass where a band isn't parabolic.", "Spin–orbit coupling on its heavy atoms can change the masses markedly.", "Values are capped at 50 mₑ. A heavier mass is only rough, and the interpolation's noise can make it far too light.", "Coordinates of k are in the reciprocal axes of the conventional cell.", "The remaining notes are on the crystal's structure and ground state.", "In a crystal of molecules, the gap in r²SCAN+rVV10 was typically 35 to 45% narrower than by G₀W₀ in our tests.", "With spin–orbit coupling a gap in r²SCAN+rVV10 is usually too narrow, so it needn't be nearer the real one than the gap without."], "caution": "Some of these results are doubtful; see the notes after them.", "structure": {"cell": {"a": 9.173, "b": 16.96, "c": 4.876}, "sites": [["C", "4a", 0.0886, 0.1559, 0], ["C", "4a", 0.1702, 0.8899, 0.4897], ["H", "4a", 0.0498, 0.4427, 0.2175], ["H", "4a", 0.0677, 0.2185, 1.0342], ["H", "4a", 0.1147, 0.5302, 0.1033], ["H", "4a", 0.1662, 0.8001, 0.2123], ["H", "4a", 0.1833, 0.1375, 0.1177], ["H", "4a", 0.1063, 0.1439, 0.7828], ["H", "4a", 0.1689, 0.3513, 0.7388], ["N", "4a", 0.026, 0.944, 0.7992], ["N", "4a", 0.0353, 0.8894, 0.5956], ["N", "4a", 0.1493, 0.9773, 0.8254], ["N", "4a", 0.1192, 0.4701, 0.0834], ["N", "4a", 0.2232, 0.847, 0.2894], ["N", "4a", 0.2407, 0.9456, 0.6349], ["I", "4a", 0.0688, 0.6793, 0.9764]], "relaxed_in": "r²SCAN+rVV10", "starting_structure": "a measured one from the Crystallography Open Database"}, "values": {"electron_mass_mₑ": 18, "electron_masses_by_direction_mₑ": {"along c": 7.1, "along a": "over 50", "along b": "over 50"}, "electron_density_of_states_mass_mₑ": 12, "effective_density_of_conduction_states_at_300_K_per_cm3": 1e+21, "conduction_bottom_at": "zone-boundary point k = (0.5, 0, 0)", "distance_to_the_next_conduction_band_eV": 0.0, "hole_mass_mₑ": 3.2, "hole_masses_by_direction_mₑ": {"along c": 1.1, "along a": 35, "along b": "over 50"}, "hole_density_of_states_mass_mₑ": 7.1, "effective_density_of_valence_states_at_300_K_per_cm3": 4.8e+20, "valence_top_at": "Γ", "distance_to_the_next_valence_band_eV": 0.0}, "ground_state": {"method": "r²SCAN+rVV10", "program": "dft", "energy_above_hull_meV_per_atom": 281, "magnetic_order": "none"}, "notes_on_the_results": {"notes": ["The conduction band comes within 0.02 eV of its bottom at a point near k = (0.22, 0, 0) too.", "Electrons, whose edge lies at the zone-boundary point k = (0.5, 0, 0): 7.07 mₑ along c, 59 along a and 150 along b, with a harmonic mean of 18.2. Their band comes within 0.02 eV of that edge at a point near k = (0.22, 0, 0), where the gap counts as direct. Their density-of-states mass, with all bands and valleys, is 12.0 mₑ. Two bands meet at the edge, to within 5 meV.", "The valence band comes within 0.02 eV of its top at a point near k = (0.22, 0, 0) too.", "Holes, whose edge lies at Γ: 1.09 mₑ along c, 34.8 along a and 120 along b, with a harmonic mean of 3.15. Their band comes within 0.02 eV of that edge at a point near k = (0.22, 0, 0), where the gap counts as direct. Their density-of-states mass, with all bands and valleys, is 7.12 mₑ. At the edge's own wavevector, the next band lies 0.02 eV lower. Among the states within 0.1 eV of the edge, that vertical distance falls to zero.", "With spin–orbit coupling the valence top is at a point near k = (0.33, 0, 0), so the holes' masses may differ from these.", "The remaining notes are on the crystal's structure and ground state.", "Its volume ends 5% smaller and its cell's c ends 11% shorter than in the measured structure from which it began. The calculation leaves out thermal and zero-point expansion."], "on_the_method": {"known_error": "We have no test on crystals of molecules or on bands as narrow as its electrons' and holes', whose masses depend strongly on the functional, and whose real carriers often hop as small polarons."}}, "run_times": {"this_property": ["r²SCAN+rVV10 single point with band energies, 6 runs (64 atoms, 12 k-points): from 8 s (bands at 1 k-point) to 4.0 min (bands at 320 k-points) on 16 vCPUs, summing to 12 min.", "BoltzTraP2, band interpolation and Boltzmann transport (64 atoms, 12 bands, 243 irreducible k-points): 4 s on 4 vCPUs (AMD EPYC).", "Together these used 3.2 vCPU-hours."]}}